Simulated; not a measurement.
{"formula": "BaSrSiSe4", "space_group": "P2_1/m", "property": "band gap under pressure", "method": {"name": "r²SCAN+rVV10, from cells of slightly less and more volume with the shape and atoms relaxed, at 0 K", "program": "dft", "known_error": "In our tests of r²SCAN on nine mostly stiff crystals without moments, the gap's dE/d ln V was on average 1.0 eV from the measured one and its dE/dP 7 meV per GPa, though a soft crystal's error per GPa can be many times that."}, "notes": ["The remaining notes are on the crystal's structure and ground state.", "The gap in r²SCAN+rVV10 is typically 20 to 30% too narrow, by our tests."], "caution": "Some of these results are doubtful; see the notes after them.", "values": {"gap_slope_with_pressure_meV_per_GPa": null, "gap_slope_with_log_volume_eV": null, "least_direct_gap_slope_with_log_volume_eV": 2.38, "hydrostatic_bulk_modulus_GPa": 34.5}, "structure": {"cell": {"a": 6.903, "b": 6.992, "c": 8.829, "beta": 108.43}, "sites": [["Ba", "2e", 0.2241, 0.25, 0.4274], ["Sr", "2e", 0.2742, 0.25, 0.9484], ["Si", "2e", 0.7114, 0.25, 0.8029], ["Se", "2e", 0.8896, 0.25, 0.0659], ["Se", "2e", 0.9048, 0.25, 0.6362], ["Se", "4f", 0.5025, 0.0041, 0.2525]], "relaxed_in": "r²SCAN+rVV10", "starting_structure": "a calculated one from the Alexandria database"}, "ground_state": {"method": "r²SCAN+rVV10", "program": "dft", "energy_above_hull_meV_per_atom": 0, "band_gap_eV": 2.69, "magnetic_order": "none"}, "notes_on_the_results": {"notes": ["With 2% less and more volume (steps of 0.02 in ln V), and the shape and atoms relaxed, the pressure changes by +0.72 and −0.66 GPa, which is a bulk modulus of 34.5 GPa. Each 1% of volume changes a by 0.44%, b by 0.34% and c by 0.18%, and the angles too.", "The r²SCAN+rVV10 gap changes by −35 meV when squeezed and by +24 meV when stretched. Those make no single slope. The squeezed side alone gives a dE/d ln V of 1.75 eV and the stretched side 1.18, and neither counts as a result.", "The least direct gap changes by −50 meV when squeezed and by +45 meV when stretched, so its dE/d ln V is 2.38 eV and its dE/dP is −69.0 meV per GPa."]}, "run_times": {"this_property": ["r²SCAN+rVV10 relaxation in a fixed cell, 9 runs (14 atoms, 96 k-points): from 18 s (3 steps) to 37 s (5 steps) on 16 vCPUs (AMD EPYC), summing to 3.6 min.", "r²SCAN+rVV10 single point with band energies, 3 runs (14 atoms, 24 k-points): from 7 s (bands at 39 k-points) to 11 s (bands at 50 k-points) on 16 vCPUs (AMD EPYC), summing to 29 s.", "Together these used 66 vCPU-minutes."]}}